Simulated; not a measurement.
{"formula": "Mg7FeSi4O16", "space_group": "P-1", "property": "phonon spectrum", "method": {"name": "harmonic phonons by finite displacements in r²SCAN+U", "program": "The DFT code for the forces and phonopy 4.13 for the interpolation, with our own scripts for the force constants and sums", "known_error": "In our tests of r²SCAN on magnetic insulators, mostly with a U, the highest optical frequency at Γ, without any longitudinal shift, was typically 1% from the measured one and at worst 35% (17 crystals), and the entropy, which lacks the spins' part, up to 22% too low (4)."}, "notes": ["The force constants are from frozen waves at 8 distinct wavevectors, on a superlattice that is at least 9 Å across.", "The LO–TO splitting is from Born charges and ε∞ found by perturbation theory with PBEsol+U, on the crystal as relaxed in PBEsol+U, with a U of 3.5 eV on Fe, so the longitudinal modes and the highest frequency are less sure than the rest.", "The optical frequencies at Γ are without the shift of the longitudinal modes.", "On a superlattice under 10 Å across the displacements may be off by 5% or more, since it has few of the long waves on which they rest.", "The sums over the modes are given whether or not the crystal survives to each temperature, and leave out anharmonicity, thermal expansion and the spins' part.", "An instability between the calculated wavevectors could be missed, as could a weak one to a uniform strain.", "The Debye temperature is that of a Debye spectrum with the same mean frequency, and can lie far from the usual one, which rests on the sound waves.", "The dispersion's lines are in the reciprocal axes of the conventional cell, and run from Γ up to the wave that doubles the primitive cell. A point with * is interpolated, which is least sure for the lowest branches, and can make a real mode imaginary. At ζ = 0 the longitudinal modes have their shift for that direction. On a superlattice under 10 Å across, a low mode with * can be off by half or more, as one was in our test of HfVGe.", "Wavevectors q are in the reciprocal axes of the conventional cell.", "The remaining notes are on the crystal's structure and ground state.", "In our tests on oxides, the gap in r²SCAN with a U missed measured ones by 0.5 eV on average, and was about as often too wide as too narrow.", "r²SCAN+U can choose the wrong magnetic order, or give one to a crystal that really has none."], "caution": "The crystal's structure or ground state is in some doubt; see the notes after the results.", "values": {"has_imaginary_modes": false, "highest_frequency_cm-1": 1058, "optical_frequencies_at_gamma_cm-1": [96, 136, 153, 167, 182, 186, 190, 198, 210, 215, 226, 233, 251, 251, 257, 268, 272, 273, 279, 288, 292, 297, 306, 309, 316, 320, 323, 327, 329, 340, 344, 351, 351, 357, 368, 375, 376, 382, 383, 401, 407, 408, 413, 419, 420, 435, 440, 441, 467, 469, 477, 485, 488, 505, 509, 524, 528, 540, 574, 577, 587, 588, 598, 619, 624, 824, 834, 834, 836, 856, 863, 871, 881, 888, 914, 925, 948, 952, 968, 969, 977], "highest_longitudinal_frequency_at_gamma_cm-1": 1058, "frequencies_at_zone_boundary_cm-1": {"q = (0, 0, 1/2)": [66, 69, 77, 81, 115, 124, 157, 170, 186, 195, 198, 223, 229, 233, 236, 243, 258, 259, 260, 266, 268, 276, 291, 293, 300, 310, 312, 314, 320, 323, 325, 327, 343, 343, 346, 362, 363, 374, 378, 382, 386, 390, 401, 417, 420, 420, 426, 430, 431, 432, 458, 467, 476, 480, 486, 493, 506, 509, 532, 534, 572, 573, 576, 586, 590, 599, 619, 620, 829, 830, 836, 837, 859, 860, 882, 884, 919, 921, 944, 952, 959, 962, 977, 984], "q = (0, 1/2, 0)": [120, 131, 131, 134, 150, 158, 169, 171, 180, 202, 208, 214, 230, 235, 238, 247, 252, 253, 261, 270, 273, 279, 288, 294, 298, 300, 304, 312, 319, 329, 332, 339, 342, 346, 350, 358, 363, 372, 373, 378, 379, 382, 387, 389, 390, 430, 436, 438, 442, 446, 449, 450, 464, 464, 477, 478, 512, 520, 538, 540, 572, 575, 586, 587, 593, 602, 614, 615, 829, 830, 838, 840, 853, 856, 856, 862, 943, 951, 955, 955, 960, 964, 978, 980], "q = (0, 1/2, 1/2)": [121, 137, 139, 139, 140, 150, 158, 160, 178, 211, 218, 219, 227, 241, 243, 249, 250, 253, 263, 271, 274, 283, 283, 285, 293, 298, 299, 310, 318, 328, 330, 331, 344, 357, 357, 362, 369, 370, 373, 376, 376, 379, 386, 389, 389, 429, 437, 440, 443, 444, 449, 451, 467, 468, 477, 478, 519, 526, 530, 531, 572, 574, 584, 586, 595, 602, 614, 615, 833, 835, 836, 836, 853, 856, 858, 862, 944, 951, 955, 955, 963, 971, 972, 975], "q = (1/2, 0, 0)": [123, 146, 146, 154, 161, 164, 167, 175, 180, 188, 189, 196, 198, 212, 226, 253, 256, 263, 263, 277, 283, 284, 288, 290, 296, 298, 303, 306, 308, 309, 314, 316, 323, 330, 342, 352, 354, 361, 361, 362, 365, 368, 376, 385, 391, 425, 437, 446, 448, 460, 472, 473, 480, 485, 499, 504, 513, 519, 522, 525, 534, 554, 563, 575, 586, 591, 620, 634, 834, 836, 846, 847, 865, 868, 888, 890, 892, 899, 903, 909, 984, 998, 1034, 1045], "q = (1/2, 0, 1/2)": [123, 144, 154, 159, 161, 165, 169, 170, 182, 186, 186, 195, 201, 210, 234, 256, 256, 270, 271, 275, 278, 278, 284, 286, 287, 294, 297, 300, 305, 312, 316, 326, 341, 343, 344, 344, 346, 359, 360, 363, 365, 368, 373, 375, 390, 425, 441, 445, 452, 465, 466, 477, 485, 492, 497, 498, 511, 515, 522, 526, 534, 554, 564, 575, 587, 595, 616, 632, 839, 840, 842, 844, 870, 875, 884, 886, 890, 898, 903, 909, 984, 998, 1033, 1044], "q = (1/2, 1/2, 1/2)": [135, 154, 169, 171, 190, 195, 200, 201, 212, 216, 218, 219, 221, 228, 229, 232, 241, 242, 251, 255, 259, 275, 276, 280, 280, 296, 299, 301, 307, 317, 320, 321, 336, 343, 346, 350, 350, 357, 359, 363, 364, 368, 369, 372, 376, 420, 424, 428, 471, 477, 478, 483, 487, 489, 500, 503, 514, 520, 521, 523, 534, 552, 552, 555, 594, 600, 607, 608, 839, 843, 843, 844, 868, 868, 871, 871, 921, 922, 923, 928, 994, 1001, 1012, 1012], "q = (1/2, 1/2, 0)": [141, 160, 181, 185, 187, 192, 194, 200, 202, 206, 209, 219, 222, 226, 228, 237, 239, 243, 249, 252, 260, 270, 280, 282, 286, 297, 304, 305, 311, 316, 317, 321, 330, 332, 342, 349, 351, 356, 357, 364, 368, 369, 369, 375, 385, 419, 426, 433, 469, 476, 479, 483, 485, 488, 500, 501, 513, 516, 526, 530, 533, 545, 555, 556, 593, 600, 608, 608, 834, 836, 845, 846, 862, 863, 879, 880, 920, 920, 924, 928, 994, 1000, 1012, 1013]}, "dispersion_cm-1": {"(ζ, 0, 0)": {"ζ = 0": [0, 0, 0, 96, 136, 153, 167, 182, 185, 190, 198, 210, 215, 226, 233, 251, 251, 257, 268, 273, 273, 279, 289, 292, 297, 309, 309, 316, 320, 323, 328, 329, 340, 344, 351, 352, 357, 372, 375, 379, 383, 390, 406, 408, 413, 419, 419, 435, 440, 440, 456, 467, 471, 477, 486, 498, 509, 523, 527, 531, 540, 574, 577, 587, 598, 615, 624, 634, 824, 834, 836, 836, 856, 863, 871, 881, 888, 914, 925, 952, 958, 969, 975, 1058], "ζ = 1/4*": [81, 86, 117, 144, 152, 161, 171, 174, 180, 194, 197, 210, 220, 222, 235, 238, 250, 258, 260, 264, 274, 282, 284, 290, 291, 297, 300, 308, 313, 317, 327, 334, 335, 338, 342, 348, 356, 361, 365, 369, 373, 381, 384, 403, 416, 419, 430, 443, 448, 451, 468, 475, 482, 486, 488, 496, 506, 514, 519, 521, 544, 566, 571, 582, 595, 600, 616, 635, 830, 836, 838, 844, 864, 867, 875, 884, 893, 907, 919, 922, 971, 985, 1006, 1054], "ζ = 1/2": [123, 146, 146, 154, 161, 164, 167, 175, 180, 188, 189, 196, 198, 212, 226, 253, 256, 263, 263, 277, 283, 284, 288, 290, 296, 298, 303, 306, 308, 309, 314, 316, 323, 330, 342, 352, 354, 361, 361, 362, 365, 368, 376, 385, 391, 425, 437, 446, 448, 460, 472, 473, 480, 485, 499, 504, 513, 519, 522, 525, 534, 554, 563, 575, 586, 591, 620, 634, 834, 836, 846, 847, 865, 868, 888, 890, 892, 899, 903, 909, 984, 998, 1034, 1045]}, "(0, ζ, 0)": {"ζ = 0": [0, 0, 0, 96, 136, 153, 167, 182, 185, 190, 198, 210, 215, 226, 233, 251, 251, 257, 268, 272, 273, 279, 288, 296, 303, 307, 309, 316, 320, 323, 329, 330, 340, 349, 351, 357, 361, 369, 375, 376, 383, 383, 402, 408, 410, 413, 419, 433, 435, 440, 451, 467, 472, 480, 488, 502, 505, 524, 528, 540, 565, 574, 577, 587, 588, 598, 619, 624, 824, 834, 835, 836, 856, 863, 872, 888, 914, 925, 948, 952, 967, 969, 977, 984], "ζ = 1/4*": [64, 65, 111, 131, 144, 147, 169, 183, 185, 198, 207, 212, 218, 228, 237, 241, 253, 259, 264, 271, 277, 281, 288, 293, 297, 300, 301, 307, 324, 329, 334, 337, 344, 349, 354, 355, 360, 365, 372, 377, 383, 387, 394, 396, 399, 422, 433, 435, 437, 445, 450, 460, 464, 473, 481, 495, 499, 526, 530, 542, 568, 576, 582, 588, 591, 599, 616, 620, 826, 833, 836, 837, 855, 858, 863, 874, 931, 938, 949, 953, 966, 967, 976, 984], "ζ = 1/2": [120, 131, 131, 134, 150, 158, 169, 171, 180, 202, 208, 214, 230, 235, 238, 247, 252, 253, 261, 270, 273, 279, 288, 294, 298, 300, 304, 312, 319, 329, 332, 339, 342, 346, 350, 358, 363, 372, 373, 378, 379, 382, 387, 389, 390, 430, 436, 438, 442, 446, 449, 450, 464, 464, 477, 478, 512, 520, 538, 540, 572, 575, 586, 587, 593, 602, 614, 615, 829, 830, 838, 840, 853, 856, 856, 862, 943, 951, 955, 955, 960, 964, 978, 980]}, "(0, 0, ζ)": {"ζ = 0": [0, 0, 0, 96, 136, 154, 167, 182, 185, 190, 198, 210, 215, 226, 233, 251, 252, 262, 268, 273, 273, 280, 289, 296, 297, 309, 311, 316, 320, 323, 327, 329, 340, 344, 351, 357, 359, 375, 375, 381, 383, 393, 406, 407, 408, 419, 420, 435, 435, 440, 461, 467, 476, 478, 486, 495, 509, 510, 526, 540, 562, 574, 577, 587, 588, 598, 619, 624, 824, 834, 836, 838, 856, 863, 880, 888, 914, 925, 941, 952, 956, 968, 969, 984], "ζ = 1/4*": [36, 40, 62, 89, 115, 148, 169, 176, 186, 190, 199, 211, 221, 229, 236, 250, 255, 261, 265, 269, 271, 281, 288, 291, 300, 307, 311, 319, 320, 325, 325, 327, 341, 344, 350, 359, 360, 374, 375, 380, 387, 396, 401, 407, 416, 420, 423, 432, 432, 438, 459, 467, 476, 479, 486, 494, 508, 509, 528, 538, 566, 575, 577, 587, 589, 599, 619, 623, 826, 833, 836, 837, 857, 862, 881, 886, 916, 924, 943, 952, 957, 964, 974, 984], "ζ = 1/2": [66, 69, 77, 81, 115, 124, 157, 170, 186, 195, 198, 223, 229, 233, 236, 243, 258, 259, 260, 266, 268, 276, 291, 293, 300, 310, 312, 314, 320, 323, 325, 327, 343, 343, 346, 362, 363, 374, 378, 382, 386, 390, 401, 417, 420, 420, 426, 430, 431, 432, 458, 467, 476, 480, 486, 493, 506, 509, 532, 534, 572, 573, 576, 586, 590, 599, 619, 620, 829, 830, 836, 837, 859, 860, 882, 884, 919, 921, 944, 952, 959, 962, 977, 984]}}, "density_of_states": {"bin_width_cm-1": 100, "percent_of_modes": [1, 11, 20, 21, 14, 11, 3, 0, 10, 8, 2]}, "mean_frequency_cm-1": 460, "mean_frequency_by_element_cm-1": {"Mg": 321, "Fe": 214, "Si": 593, "O": 503}, "debye_temperature_of_the_mean_frequency_K": 883, "widest_gap_cm-1": 189, "branch_groups": [{"branches": 68, "range_cm-1": [0, 635], "kinetic_energy_percent": {"O": 55, "Mg": 31, "Si": 10}}, {"branches": 16, "range_cm-1": [824, 1058], "kinetic_energy_percent": {"O": 67, "Si": 32}}], "zero_point_energy_meV_per_atom": 85.6, "vibrational_free_energy_meV_per_atom": {"50 K": 86, "100 K": 85, "200 K": 80, "298 K": 69, "600 K": 2, "1000 K": -139}, "vibrational_entropy_J_per_K_mol_atoms": {"50 K": 0.3, "100 K": 2.1, "200 K": 8.0, "298 K": 13.9, "600 K": 27.8, "1000 K": 39.6}, "isochoric_heat_capacity_J_per_K_mol_atoms": {"50 K": 1.0, "100 K": 4.9, "200 K": 12.5, "298 K": 16.9, "600 K": 22.1, "1000 K": 23.8}, "isochoric_specific_heat_at_298_K_J_per_g_K": 0.794, "mean_on_site_force_constant_N_per_m": {"Mg": 166, "Fe": 187, "Si": 749, "O": 295}, "rms_displacement_along_one_axis_at_298_K_Å": {"Mg": 0.072, "Fe": 0.072, "Si": 0.059, "O": 0.072}, "rms_displacement_along_one_axis_at_0_K_Å": {"Mg": 0.05, "Fe": 0.041, "Si": 0.04, "O": 0.053}, "rms_displacement_by_axis_at_298_K_Å": {"Mg": {"a": 0.071, "b": 0.072, "c": 0.074}, "Fe": {"a": 0.065, "b": 0.068, "c": 0.081}, "Si": {"a": 0.052, "b": 0.062, "c": 0.063}, "O": {"a": 0.067, "b": 0.073, "c": 0.075}}}, "structure": {"cell": {"a": 4.771, "b": 5.98, "c": 10.219, "alpha": 89.87, "beta": 89.87, "gamma": 89.7}, "sites": [["Mg", "1a", 0, 0, 0], ["Mg", "1c", 0, 0.5, 0], ["Mg", "1f", 0.5, 0, 0.5], ["Mg", "2i", 0.0095, 0.7494, 0.2757], ["Mg", "2i", 0.493, 0.7506, 0.7784], ["Fe", "1h", 0.5, 0.5, 0.5], ["Si", "2i", 0.0721, 0.2463, 0.4035], ["Si", "2i", 0.4261, 0.2499, 0.9064], ["O", "2i", 0.2107, 0.2469, 0.5519], ["O", "2i", 0.2146, 0.4621, 0.3315], ["O", "2i", 0.2255, 0.029, 0.3367], ["O", "2i", 0.2348, 0.7502, 0.0909], ["O", "2i", 0.2676, 0.7542, 0.5954], ["O", "2i", 0.277, 0.0338, 0.8372], ["O", "2i", 0.2773, 0.249, 0.0531], ["O", "2i", 0.2779, 0.4679, 0.8376]], "relaxed_in": "r²SCAN+U (U = 2.5 eV on Fe)", "starting_structure": "a calculated one from the Materials Project"}, "ground_state": {"method": "r²SCAN+U", "program": "dft", "energy_above_hull_meV_per_atom": 1, "magnetic_order": "ferromagnetic", "kind_of_order_is_decided_in_this_method": false}, "notes_on_the_results": {"notes": ["The zone's boundary is listed only where a wave doubles the cell. The softest mode there has 38% of its kinetic energy on O, 23% on Fe, 22% on Mg and 17% on Si, and moves the atoms mostly along b.", "The forces are those of its calculated ferromagnetic order at 0 K.", "The remaining notes are on the crystal's structure and ground state.", "The magnetic order is undecided, since the lowest states are too close to rank with confidence.", "The gap depends on the order: in r²SCAN+U and on the same k-points, another state, with opposed spins and no net moment, has a gap that is 0.10 eV wider."]}, "run_times": {"this_property": ["r²SCAN+U single point, 399 runs (spin-polarised): from 19 s (28 atoms, 64 k-points) to 3.8 min (56 atoms, 32 k-points) on 16 vCPUs, summing to 7.5 h.", "PBEsol+U single point, 3 runs (28 atoms, spin-polarised): from 13 s to 22 s (both of those: 32 k-points) on 16 vCPUs, summing to 52 s.", "PBEsol+U search for the lowest filling of the orbitals (28 atoms, 12 k-points, spin-polarised, light settings): 36 s on 4 vCPUs (Intel Xeon).", "PBEsol+U relaxation (28 atoms, 32 k-points, spin-polarised, 5 steps): 22 s on 16 vCPUs (Intel Xeon).", "PBEsol+U single point with band energies, 2 runs (28 atoms, 128 k-points, spin-polarised): 20 s (bands at 29 k-points) and 73 s (bands at 139 k-points) on 16 vCPUs.", "PBEsol+U DFPT permittivity and Born charges with their ground state (28 atoms, 32 k-points, further k-points of its own for the field's response, spin-polarised): 3.1 min on 16 vCPUs (Intel Xeon).", "phonopy, phonon spectrum and thermal properties from given force constants (28 atoms): 47 s on 4 vCPUs (Intel Xeon).", "phonopy, phonon density of states from given force constants (28 atoms): 17 s on 4 vCPUs (Intel Xeon).", "phonopy, phonon dispersion from given force constants (28 atoms): 2 s on 4 vCPUs (Intel Xeon).", "Together these used 122 vCPU-hours."]}}